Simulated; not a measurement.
{"formula": "Cd(HF)(AsF6)2", "space_group": "P2_1/c", "property": "relaxed structure and formation energy", "method": {"name": "r²SCAN", "program": "dft", "known_error": "On oxides and halides in our tests, it missed measured formation enthalpies by 0.07 eV per atom and volumes by 1% on average. Its competing phases and elements may have used any of our builds. Put on one zero, their energies agreed within 0.13 meV per atom in nine of ten, but about one magnetic run in fifty ended in another state."}, "notes": ["The hull is built from a list of measured and predicted phases of these elements, in the same method. Most of those were relaxed by a learned potential and then loosely by DFT, which in a few left the potential's cell as it was.", "A label such as As1 counts that element's sites, in the structure's order.", "Our list of phases has no other structure of this formula, so none was compared.", "The gap of a halide in r²SCAN is typically 25 to 35% too narrow, by our tests."], "values": {"formation_energy_eV_per_atom": -2.257, "energy_above_hull_meV_per_atom": 0, "cohesive_energy_eV_per_atom": 3.47, "band_gap_eV": 5.43, "gap_is_direct": false, "least_direct_gap_eV": 5.45, "density_g_per_cm3": 3.76, "volume_Å3_per_atom": 13.25, "magnetic_order": "none", "dimensions_of_bonding": 3, "is_polar": false, "nearest_neighbours_Å": {"H–F": 0.94, "As–F": 1.69, "Cd–F": 2.26}, "neighbours": {"Cd": "9 F at 2.26 to 2.87 Å", "As1 and As2": "6 F at 1.69 to 1.78 Å [AsF₆ octahedron, angles 84 to 95°]", "H": "1 F at 0.94 Å, facing 1 F at 1.83 Å (F–H···F 167°)", "F1, F3, F4, F10, F11 and F13": "1 As at 1.76 to 1.78 Å and 1 Cd at 2.26 to 2.35 Å (As–F–Cd 116 to 161°)", "F2, F6, F8 and F12": "1 As at 1.69 to 1.73 Å", "F5 and F9": "1 As at 1.72 to 1.76 Å and 1 Cd at 2.60 to 2.87 Å (As–F–Cd 98 to 102°)", "F7": "1 H at 0.94 Å and 1 Cd at 2.37 Å"}, "lowest_mixture_of_other_formulas": [{"formula": "Cd(AsF6)2", "space_group": "C2/c", "share_of_atoms": 0.882, "formation_energy_eV_per_atom": -2.331, "structure_is_by_analogy": true}, {"formula": "HF", "space_group": "Cmc2_1", "share_of_atoms": 0.118, "formation_energy_eV_per_atom": -1.647, "structure_is_from": "our own calculations"}], "energy_above_that_mixture_meV_per_atom": -7}, "measured": ["Measured at 200 K: a = 9.469 Å, b = 9.272 Å, c = 10.550 Å and β = 104.89° (Tavčar et al., Inorganic Chemistry, 2004; COD 4310616). The relaxed volume is 0.7% larger. In the measured cell, the relaxed fractional coordinates put every atom but H within 0.27 Å of its measured place, and every H within 0.34 Å. A measured place of H is often rough, above all where it was found with X-rays, which hardly see H and put it too near the atom that it is bonded to.", "Measured: volume 13.16 Å³/atom (200 K, diffraction)."], "structure": {"cell": {"a": 9.411, "b": 9.345, "c": 10.562, "beta": 104.02}, "sites": [["Cd", "4e", 0.2571, 0.1718, 0.0111], ["As", "4e", 0.0036, 0.6252, 0.2986], ["As", "4e", 0.4919, 0.6667, 0.6766], ["H", "4e", 0.1876, 0.036, 0.5941], ["F", "4e", 0.0476, 0.2249, 0.0756], ["F", "4e", 0.0487, 0.5252, 0.176], ["F", "4e", 0.1054, 0.2588, 0.8166], ["F", "4e", 0.1063, 0.5118, 0.4203], ["F", "4e", 0.1485, 0.0214, 0.2054], ["F", "4e", 0.1502, 0.7341, 0.3126], ["F", "4e", 0.2402, 0.0773, 0.5381], ["F", "4e", 0.3452, 0.723, 0.1569], ["F", "4e", 0.3497, 0.0654, 0.8178], ["F", "4e", 0.3896, 0.5407, 0.5676], ["F", "4e", 0.3954, 0.2069, 0.2201], ["F", "4e", 0.4582, 0.5799, 0.807], ["F", "4e", 0.4621, 0.253, 0.9587]], "relaxed_in": "r²SCAN", "before_relaxation": {"source": "a measured one from the Crystallography Open Database", "space_group": "P2_1/c", "cell": {"a": 9.469, "b": 9.272, "c": 10.55, "beta": 104.89}, "sites": [["Cd", "4e", 0.2477, 0.1707, 0.0117], ["As", "4e", 0.0049, 0.6402, 0.3034], ["As", "4e", 0.4901, 0.6609, 0.6786], ["H", "4e", 0.205, 0.027, 0.571], ["F", "4e", 0.0395, 0.2372, 0.0683], ["F", "4e", 0.0408, 0.5428, 0.1799], ["F", "4e", 0.1085, 0.2423, 0.8083], ["F", "4e", 0.1092, 0.5231, 0.4208], ["F", "4e", 0.1468, 0.0385, 0.1966], ["F", "4e", 0.1477, 0.7491, 0.3162], ["F", "4e", 0.2493, 0.0732, 0.519], ["F", "4e", 0.3506, 0.7198, 0.1458], ["F", "4e", 0.3605, 0.0501, 0.8015], ["F", "4e", 0.387, 0.5373, 0.5686], ["F", "4e", 0.3988, 0.2145, 0.2163], ["F", "4e", 0.4414, 0.5843, 0.8055], ["F", "4e", 0.451, 0.2377, 0.9516]]}}, "notes_on_the_results": {"notes": ["DFT reaches this structure both by itself and after a learned potential has taken the relaxation's first steps. No distortion of lower symmetry was looked for, except any that an order of spins or orbitals brings, so the crystal may be unstable against one.", "Through its 9 F, Cd shares edges with 2 As, and corners with 4 As. Through its 6 F, each As shares an edge with 1 Cd, and corners with 2 Cd.", "The formation energy is relative to hcp Cd, black As (not its usual form), H₂ molecules and F₂ molecules.", "The relaxed crystal is itself among the listed phases, one from the Materials Project, and the Materials Project or the COD lists a sample in its space group.", "No moments survive from a start with parallel spins.", "The band gap is indirect, from a point near k = (0.29, 0, −0.28) to Γ. At their nearest, the two edges' k-points lie 0.23 Å⁻¹ apart. The least direct gap lies at Γ. Here k is in the reciprocal axes of the conventional cell."]}, "run_times": {"relaxation_and_ground_state": ["The learned potential PET-MAD, first guess at the structure, which DFT may not use (68 atoms): 18 s on 4 vCPUs (Intel Xeon).", "r²SCAN single point, 3 runs (68 atoms): from 15 s to 26 s (both of those: 12 k-points, spin-polarised) on 16 vCPUs, summing to 65 s.", "r²SCAN relaxation, 2 runs (68 atoms): 19 s (8 k-points, 9 steps) and 29 s (12 k-points, 8 steps) on 16 vCPUs (AMD EPYC).", "r²SCAN single point with band energies, 2 runs (68 atoms, 12 k-points): 20 s (bands at 15 k-points) and 42 s (bands at 49 k-points) on 16 vCPUs.", "Together these used 48 vCPU-minutes."]}}